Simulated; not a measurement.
{"formula": "Ag2Au5", "space_group": "C2/c", "property": "orbital make-up of the electronic states", "method": {"name": "r²SCAN, with Löwdin's projections of the states", "program": "our DFT code", "known_error": "In our tests on 61 crystals, our DFT code and VASP agreed within 0.05 eV on a centre and 1 point on a share nine times in ten, but another choice of orbitals often changes a share by 10 to 60% of itself, and typically moves a centre by 0.1 eV, or by 0.3 for an early metal's d and 0.7 for a metal's p."}, "notes": ["Our DFT code projects the states on free atoms' orbitals, made orthogonal by Löwdin's method, and our own script averages over energy, so counts and shares are approximate.", "A shell's centre is the mean energy of the middle 80% of its filled states, over all its element's atoms, and its marks are the means around their 10% and 90% points. Its count includes its share of the bonds, so a formally empty shell has one too.", "Energies are from the Fermi level, and states are counted down to −12 eV. A shell may have gaps between its marks, so its centre is a mean and needn't be a level. Weight in a distant band can pull a mark far out, and the centre too.", "Densities of states are of both spins, and are converged to about 5%, except beside narrow peaks and in dips. Those at the Fermi level are averaged over about 0.1 eV, so beside a steep edge they take in its tail.", "These states are calculated without spin–orbit coupling, which would split Au 5d."], "caution": "Some of these results are doubtful; see the notes after them.", "values": {"filled_shells": {"Ag 4d": {"electrons_per_atom": 9.9, "centre_eV": -4.58, "lower_mark_eV": -6.2, "upper_mark_eV": -2.8}, "Au 5d": {"electrons_per_atom": 9.8, "centre_eV": -4.25, "lower_mark_eV": -6.2, "upper_mark_eV": -2.4}}, "states_at_the_fermi_level_per_eV_per_atom": 0.27, "mean_states_per_eV_per_atom_in_ranges_from_the_fermi_level": {"−1.5 to 0 eV": 0.25, "−0.3 to 0 eV": 0.26, "0 to 0.3 eV": 0.29, "0 to 1.5 eV": 0.26}, "shares_at_the_fermi_level_percent": {"Au 5d": 21, "Ag 4d": 5, "the rest": 74}, "states_at_the_fermi_level_per_eV_per_atom_of_its_element": {"Ag 4d": 0.049, "Au 5d": 0.079}}, "structure": {"cell": {"a": 12.933, "b": 5.006, "c": 7.569, "beta": 92.33}, "sites": [["Ag", "8f", 0.0713, 0.1671, 0.1061], ["Au", "4e", 0, 0.6666, 0.25], ["Au", "8f", 0.1422, 0.3334, 0.4634], ["Au", "8f", 0.2133, 0.1668, 0.82]], "relaxed_in": "r²SCAN", "starting_structure": "a calculated one from the Alexandria database"}, "ground_state": {"method": "r²SCAN", "program": "our DFT code", "energy_above_hull_meV_per_atom": 13, "magnetic_order": "none"}, "notes_on_the_results": {"notes": ["Within 1.5 eV of the Fermi level the density of states, per eV and atom and averaged over about 0.1 eV, is highest (0.29) at +0.20 eV. Within 1.5 eV of the Fermi level it is lowest (0.24) at −1.30 eV.", "The rest of the states lies in shells that aren't named, such as most elements' outer s, or in no orbital, as between the atoms. At the Fermi level it is so large that the named shells are a poor description. Most metals' empty p shells aren't projected on, so their neighbours' counts and shares take in part of that weight."]}, "run_times": {"this_property": ["Our DFT code, r²SCAN single point with density of states (14 atoms, 320 k-points, 1,764-point k-mesh for the density of states): 3.1 min on 16 vCPUs (Intel Xeon)."]}}